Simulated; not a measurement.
{"material": "amorphous Si₉₅P₅ oxide", "nominal_atomic_percent": {"O": 66.94, "P": 1.65, "Si": 31.4}, "how_its_cells_were_made": "The learned potential PET-MAD-S 1.6 cooled 6 melts of about 100 atoms (starting temperature 4200 to 4500 K) at 93 to 99 K/ps, with its pressure corrected to DFT's, to 45% of their starting temperature, and then to 300 K in a few ps. VASP, in r²SCAN+rVV10 without spin, then relaxed each glass's atoms and volume at 0 K. Springs kept the hot anions from pairing. So fast a quench leaves more disorder than a real glass has, and the composition may really crystallise or unmix.", "cell": "Number 5 of 6. One cell's values scatter about the glass's.", "atoms_in_the_cell": {"O": 67, "P": 2, "Si": 31}, "structure": {"method": "A learned potential's quench, last relaxed in r²SCAN+rVV10 by our DFT code.", "cubic_cell_side_angstrom": 11.374, "positions_angstrom": {"O": [[10.55, 5.79, 7.98], [2.68, 0.23, 5.3], [0.42, 1.82, 5.54], [3.41, 5.94, 10.52], [1.88, 6.7, 3.96], [2.87, 9.21, 4.08], [6.62, 5.92, 11.25], [6.7, 8.47, 0.08], [3.48, 2.92, 10.24], [1.3, 0.4, 10.02], [6.29, 4.12, 6.18], [2.2, 10.46, 7.88], [6.05, 2.54, 10.5], [2.32, 5.65, 1.58], [8.51, 2.99, 10.73], [1.57, 8.39, 6.14], [10.26, 9.04, 1.49], [10.43, 4.71, 10.43], [10.33, 7.31, 10.01], [1.46, 6.95, 9.22], [5.08, 8.7, 6.89], [7.44, 5.95, 4.43], [0.67, 10.91, 1.25], [0.12, 8.97, 8.29], [11.14, 1.89, 2.36], [0.71, 8.94, 10.89], [8.59, 5.2, 6.62], [10.97, 2.18, 11.06], [8.08, 0.97, 9.08], [7.27, 3.06, 8.28], [5.78, 4.96, 8.85], [4.53, 3.0, 7.77], [0.57, 4.38, 3.1], [3.86, 0.34, 9.4], [9.28, 1.6, 6.5], [4.06, 11.32, 2.99], [7.17, 10.16, 6.6], [4.63, 6.92, 1.2], [8.59, 8.15, 7.28], [0.74, 11.35, 3.71], [7.45, 9.59, 9.04], [6.72, 8.48, 4.6], [9.13, 7.86, 3.52], [4.65, 9.22, 9.88], [9.86, 3.85, 1.5], [10.63, 3.84, 6.62], [2.44, 4.55, 8.48], [0.24, 8.71, 3.82], [0.31, 10.68, 6.2], [9.87, 3.1, 4.22], [8.28, 5.76, 9.31], [6.21, 6.54, 6.67], [10.63, 1.18, 8.67], [6.05, 10.9, 10.75], [9.27, 10.57, 7.68], [10.31, 10.92, 10.81], [6.14, 7.41, 9.08], [4.54, 4.29, 0.78], [4.64, 1.73, 1.05], [11.27, 6.73, 2.2], [10.69, 6.13, 5.45], [3.78, 6.73, 7.99], [5.05, 10.47, 5.1], [6.98, 7.18, 2.26], [3.55, 10.82, 0.49], [2.25, 1.88, 8.11], [2.24, 1.4, 1.91]], "P": [[8.15, 9.49, 7.64], [10.15, 5.34, 6.55]], "Si": [[2.77, 6.04, 9.05], [0.34, 8.04, 9.59], [10.55, 8.07, 2.77], [0.84, 0.72, 2.3], [5.24, 7.32, 7.68], [2.36, 0.4, 8.8], [10.36, 2.54, 5.69], [9.24, 0.8, 7.94], [7.45, 2.34, 9.72], [7.59, 7.41, 3.72], [6.3, 9.35, 10.17], [3.17, 3.1, 8.65], [1.05, 0.37, 5.23], [6.01, 9.39, 5.74], [4.44, 10.73, 10.52], [1.63, 8.22, 4.51], [3.63, 0.62, 1.61], [5.94, 3.76, 7.73], [11.13, 9.9, 0.42], [6.21, 7.15, 0.88], [3.62, 10.63, 4.37], [4.7, 2.9, 11.32], [6.75, 5.99, 9.65], [1.18, 5.86, 2.73], [3.69, 5.68, 0.71], [11.12, 0.83, 10.18], [9.87, 5.87, 9.46], [7.15, 5.48, 5.92], [9.95, 3.43, 11.3], [10.7, 3.37, 2.82], [1.05, 9.58, 7.12]]}}, "density": {"method": "The volume that VASP's r²SCAN+rVV10 gave after the learned potential's quench.", "known_error": "It was 4% from the measured density (root mean square) in 45 oxide glasses and dense films.", "g_per_cm3": 2.26}, "thermal_conductivity": {"method": "Calculated by the harmonic theory of Allen and Feldman, in r²SCAN+rVV10 without spin, by our plane-wave PAW DFT code. That relaxed the cell's atoms again at its volume, to 0.003 eV/Å, and found its force constants by perturbation theory, at 500 eV and Γ. They were interpolated to 4×4×4 wavevectors, with the long-ranged forces of the Born charges. A mode's diffusivity sums its couplings to the others by the heat flux, and we gave that sum's delta function a Gaussian's standard deviation of 1.5 meV, which is four spacings of the lower half of the modes. The modes have Bose–Einstein statistics, and the structure is frozen at every temperature. Anharmonicity, the long free paths of sound waves, any electrons' heat and a film's interfaces are left out.", "known_error": "It usually reads low, and it failed its check on films. For about 55 bulk oxide glasses at room temperature, it gave a median 0.8 of the measured value, and 0.65 to 1.1 for eight in ten. About a quarter of those were measured as diffusivities, which we multiplied by our own heat capacities. For 19 oxide and nitride films the median was 0.8 too, but that range was 0.5 to 1.6, and it predicted the changes between one laboratory's films no better than assuming none. In–Zn and In–Ga–Zn oxides read 0.45 to 0.75, and no oxide of Hf or Zr could be checked. Other temperatures are nearly unchecked, and the cold values can be much lower still, as Si₃N₄'s was at 100 K.", "at_300_k_w_per_m_k": 0.935, "along_x_y_and_z_at_300_k_w_per_m_k": [0.861, 0.931, 1.01], "by_temperature_w_per_m_k": {"100 K": 0.451, "150 K": 0.636, "200 K": 0.766, "250 K": 0.862, "300 K": 0.935, "400 K": 1.04, "500 K": 1.1, "600 K": 1.15}}, "dielectric_response": {"method": "Perturbation theory in r²SCAN+rVV10 by our DFT code, on a shifted 2×2×2 mesh, with the ions' part from the harmonic modes at Γ. One soft mode can dominate that part in a cell.", "known_error": "These weren't themselves checked against measurements. In 356 oxide cells both constants were a median 2% above those of a method in VASP, whose static constant erred by about 25% against measured oxides. That one was 1.6 to 1.8 times too high for five of nine films with much La or Zr, and only 0.4 to 0.6 of the four highest measured constants, those of Nb₂O₅, SrTa₂O₆, LaLuO₃ and a bismuth borate.", "electronic_dielectric_constant": 2.16, "static_dielectric_constant": 4.01, "mean_born_charges_e": {"O": -1.6, "P": 3.42, "Si": 3.23}}, "run_times": ["r²SCAN+rVV10 relaxation, perturbation theory with a field and Allen–Feldman sums in our DFT code (100 atoms): 459 s on 16 vCPUs (AMD EPYC)."]}